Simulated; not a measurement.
{"formula": "Na3BiSc2Se6", "space_group": "C2/m", "property": "effective masses", "method": {"name": "r²SCAN without spin–orbit coupling or phonons, as the bare bands' conductivity masses, averaged over each edge's carriers at 300 K", "program": "The DFT code and BoltzTraP2 26.3.1", "known_error": "Without spin–orbit coupling, masses in compounds of Tl, Pb, Bi, Po or At can be far off, and in our tests on two lead chalcogenides were about four times the measured ones or more."}, "notes": ["A carrier's mass is the harmonic mean over directions.", "The distance to the next band is the least at one k-point, among the states within 0.1 eV of the edge.", "Spin–orbit coupling on its heavy atoms can change the masses markedly.", "Coordinates of k are in the reciprocal axes of the conventional cell."], "caution": "The crystal's structure or ground state is in some doubt; see the notes after the results.", "values": {"electron_mass_mₑ": 1.5, "electron_masses_by_direction_mₑ": {"along [101]": 1.1, "along b": 1.6, "at 3° from [10−1]": 2.0}, "electron_density_of_states_mass_mₑ": 1.8, "effective_density_of_conduction_states_at_300_K_per_cm3": 6.2e+19, "conduction_bottom_at": "zone-boundary point k = (0, 1, 0)", "distance_to_the_next_conduction_band_eV": 0.04, "hole_mass_mₑ": 1.2, "hole_masses_by_direction_mₑ": {"at 5° from a": 0.76, "along b": 0.9, "at 5° from the normal to the ab plane": 12}, "hole_density_of_states_mass_mₑ": 5.8, "effective_density_of_valence_states_at_300_K_per_cm3": 3.5e+20, "valence_top_at": "near k = (0.17, 0.25, 0.08)", "distance_to_the_next_valence_band_eV": 0.14}, "structure": {"cell": {"a": 6.986, "b": 12.108, "c": 7.294, "beta": 108.76}, "sites": [["Na", "2a", 0, 0, 0], ["Na", "4g", 0, 0.3394, 0], ["Bi", "2d", 0, 0.5, 0.5], ["Sc", "4h", 0, 0.1677, 0.5], ["Se", "4i", 0.223, 0, 0.7242], ["Se", "8j", 0.2487, 0.1759, 0.2753]], "relaxed_in": "r²SCAN", "starting_structure": "a calculated one from the Alexandria database"}, "ground_state": {"method": "r²SCAN", "program": "dft", "energy_above_hull_meV_per_atom": 10, "magnetic_order": "none"}, "notes_on_the_results": {"notes": ["The remaining notes are on the crystal's structure and ground state.", "Spin–orbit coupling narrows the gap in r²SCAN little, if at all. In our tests on such compounds of Pb, Bi or Po, that gap was typically 20 to 30% narrower than HSE06's, which may itself be too wide."]}, "run_times": {"this_property": ["r²SCAN single point with band energies, 6 runs (12 atoms, 36 k-points): from 5 s (bands at 63 k-points) to 31 s (bands at 320 k-points) on 16 vCPUs, summing to 1.9 min.", "r²SCAN single point with band energies (12 atoms, 36 k-points, bands at 1 k-point): 11 s on 4 vCPUs (Intel Xeon).", "BoltzTraP2, band interpolation and Boltzmann transport (12 atoms, 7 bands, 698 irreducible k-points): 38 s on 4 vCPUs (AMD EPYC).", "Together these used 34 vCPU-minutes."]}}